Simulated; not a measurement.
{"formula": "NaCdPO4", "space_group": "Pnma", "property": "electric field gradients and quadrupole couplings", "method": {"name": "r²SCAN", "program": "dft", "known_error": "In our tests on 74 crystals, 83 quadrupole couplings of various elements lay typically 10% from the measured ones, and within 25% four times in five, though small ones can be far off."}, "notes": ["The gradients are for atoms at rest. Vzz is the tensor's principal value of largest size. A coupling is the size of eQVzz/h, for the isotope's tabulated quadrupole moment Q (Stone, IAEA, INDC(NDS)-0833, 2021). A site's number counts its element's sites in the structure's order.", "The remaining notes are on the crystal's structure and ground state.", "The gap in r²SCAN is typically 20 to 30% too narrow, by our tests."], "caution": "Some of these results are doubtful; see the notes after them.", "values": {"sites": {"Na": {"Vzz_1e21_V_per_m2": 1.25, "asymmetry": 0.84, "Vzz_axis": "at 72° to its shortest bond (to O)", "isotope": "23Na", "quadrupole_coupling_size_MHz": 3.15, "highest_NQR_line_MHz": 1.75}, "Cd": {"Vzz_1e21_V_per_m2": 8.46, "asymmetry": 0.06}, "P": {"Vzz_1e21_V_per_m2": -1.14, "asymmetry": 0.58}, "O1": {"Vzz_1e21_V_per_m2": 9.36, "asymmetry": 0.32, "isotope": "17O", "quadrupole_coupling_size_MHz": 5.79, "highest_NQR_line_MHz": 1.7}, "O2": {"Vzz_1e21_V_per_m2": 8.65, "asymmetry": 0.37, "isotope": "17O", "quadrupole_coupling_size_MHz": 5.36, "highest_NQR_line_MHz": 1.57}, "O3": {"Vzz_1e21_V_per_m2": 8.58, "asymmetry": 0.49, "isotope": "17O", "quadrupole_coupling_size_MHz": 5.31, "highest_NQR_line_MHz": 1.53}}}, "structure": {"cell": {"a": 10.86, "b": 6.512, "c": 5.042}, "sites": [["Na", "4a", 0, 0, 0], ["Cd", "4c", 0.2149, 0.25, 0.4825], ["P", "4c", 0.3975, 0.25, 0.9302], ["O", "4c", 0.0306, 0.25, 0.677], ["O", "4c", 0.3946, 0.25, 0.234], ["O", "8d", 0.1698, 0.5615, 0.3065]], "relaxed_in": "r²SCAN", "starting_structure": "a calculated one from the Materials Project"}, "ground_state": {"method": "r²SCAN", "program": "dft", "energy_above_hull_meV_per_atom": 0, "magnetic_order": "none"}, "notes_on_the_results": {"notes": ["Where the asymmetry is near 1, Vzz's sign and axis say little."]}, "run_times": {"this_property": ["r²SCAN single point with electric field gradients (28 atoms, 108 k-points): 8 s on 16 vCPUs (AMD EPYC)."]}}